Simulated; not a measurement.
{"material": "Ca on AlN(10-10)", "family": "contacts to nitride semiconductors", "design": {"semiconductor": "AlN", "face": "(10-10)", "contact": "Ca"}, "name": "Ca on AlN(10-10)", "semiconductor": "AlN", "semiconductor_face": "(10-10)", "contact": "Ca", "contact_structure": "fcc", "contact_space_group": "Fm-3m", "spin": "none, so any magnetic order is left out", "terminating_element": null, "segregated_element": null, "method": "Periodic cells of alternating semiconductor and contact, each with two interfaces and its own orientation of the contact, which takes the strain. The learned potential PET-MAD chose each cell's endings and arrangement. Our DFT code then relaxed all but the semiconductor's middle in r²SCAN (PAW, 480 eV). A barrier joins r²SCAN's Fermi level to the bulk's HSE06 band edges through the electrostatic potential in that middle, with spin–orbit coupling in the valence edge. It and the interface energy are means of the cell's two interfaces. The interface energy is against the bulk semiconductor and the strained contact, whose strain energy is the learned potential's, at the chemical potentials given, which are in the middle of any range that is left free, and against the pure element for any added atoms. That with no reservoir has each cell at the potentials that favour it least, of those that the two crystals allow. A relaxation has settled once its forces are under 0.12 eV/Å and the next step promises under 0.03 eV, or once they are under 0.35 eV/Å and two steps have gained under 0.03 eV.", "check_against_measurements": {"summary": "This method failed its comparison with measurements on such contacts. Against published electron barriers of 13 contacts on GaN and AlN, it was 1.16 eV off (root mean square), though studies of n-type and p-type layers differ by more than that among themselves. Within one study, the difference between two contacts was 1.00 eV off, which is worse than the 0.42 eV of predicting none. AlGaN₂, BN, most compounds and interface energies are unchecked. That comparison came before the search was made to favour stoichiometric faces, and a rerun of most of its cases was still worse than predicting none. The calculated gaps of GaN and AlN are 3.15 and 5.61 eV, against a measured 3.43 (Liu et al., MRS Proceedings) and 6.02 (Physical Review B 82, 075208, 2010). So these values are this method's, and aren't known to be a real contact's.", "properties": {}}, "notes": ["every interface is clean and at 0 K; the search lets the outer 3 to 4 Å of each crystal mix, which for a reactive metal can take up most or all of the contact, as that may be only 11 Å thick", "the search is short and can miss the lowest arrangement, and the barriers have no image lowering or band bending", "the k-mesh is shifted to leave out the zone's centre, so states at a band's very edge aren't sampled; a negative barrier means that the Fermi level lies in the band, and its size is rough", "VASP supplied the band edges' small steps from the k-mesh to the true extrema, and the spin–orbit shift", "in choosing the cells, any more or less N than a stoichiometric face has was priced at whichever end of the semiconductor's range of chemical potentials favours it least"], "caution": "Some of these results are doubtful; see the notes after them.", "electron_barrier_eV": 3.06, "hole_barrier_eV": 2.55, "hse06_band_gap_eV": 5.61, "interface_energy_J_per_m2": 1.33, "interface_energy_with_no_reservoir_J_per_m2": 1.33, "values_are": "means over the cells", "cells_without_a_result": 0, "barrier_standard_error_eV": 0.27, "barrier_standard_error_is": "from the 0.27 eV by which such a contact's cells usually scatter", "chemical_potentials_against_the_elements_eV": {"Al": -1.63, "N": -1.63, "Ca": 0.0}, "cells": [{"contact_face": "(100)", "contact_strains_percent": [6.3, -6.2], "area_angstrom2": 61.8, "formula": "Al72Ca20N72", "electron_barrier_eV": 3.06, "hole_barrier_eV": 2.55, "interface_energy_J_per_m2": 1.33, "k_mesh": [4, 4, 1], "largest_force_eV_per_angstrom": 0.202, "relaxation_settled": true, "thickest_mixed_layer_angstrom": 2.5, "contact_atoms": 20, "contact_atoms_over_3.6_angstrom_from_the_semiconductors": 6, "structure_from_the_learned_potential": {"lattice_angstrom": [[3.106, 4.974, 0.0], [-9.318, 4.974, 0.0], [4.596, -2.466, 38.24]], "species": ["Ca", "Ca", "Ca", "Ca", "Al", "Ca", "Ca", "Ca", "Ca", "N", "N", "N", "N", "Al", "Al", "Al", "Al", "N", "N", "Al", "N", "Al", "N", "Al", "Al", "N", "Al", "N", "N", "N", "Al", "Al", "N", "N", "Al", "N", "Al", "N", "Al", "Al", "Al", "N", "Al", "N", "Al", "N", "Al", "N", "Al", "N", "Al", "N", "Al", "N", "Al", "N", "Al", "N", "Al", "N", "Al", "N", "Al", "N", "Al", "N", "Al", "N", "Al", "N", "Al", "N", "Al", "N", "Al", "N", "Al", "N", "Al", "N", "Al", "N", "Al", "N", "Al", "N", "Al", "N", "Al", "N", "Al", "N", "Al", "N", "Al", "N", "Al", "N", "Al", "N", "Al", "N", "Al", "N", "Al", "N", "Al", "N", "Al", "N", "Al", "N", "Al", "N", "Al", "N", "Al", "N", "Al", "N", "Al", "Al", "Al", "N", "Al", "N", "N", "N", "Al", "N", "N", "Al", "N", "Al", "N", "Al", "Al", "Al", "Al", "N", "N", "N", "N", "Al", "Al", "Al", "Al", "N", "N", "N", "N", "Ca", "Ca", "Ca", "Ca", "Al", "Ca", "Ca", "Ca", "Ca", "Ca", "Ca", "Ca", "Ca"], "cartesian_positions_angstrom": [[-2.186, 6.981, -16.644], [2.645, 4.592, -16.074], [-5.641, 5.666, -16.007], [-1.445, 3.474, -16.064], [-2.936, 5.484, -14.096], [1.21, 2.126, -13.21], [-4.656, 7.902, -13.138], [-4.435, 3.022, -13.187], [-0.076, 5.065, -11.846], [0.053, 2.793, -11.417], [-3.117, 8.085, -11.291], [-6.176, 8.073, -11.272], [-3.173, 3.005, -11.261], [-3.127, 4.9, -11.217], [-6.195, 4.917, -11.019], [-6.194, 9.902, -10.918], [-1.529, 2.46, -10.442], [-4.659, 5.589, -10.329], [-1.693, 5.576, -10.321], [1.534, 2.552, -10.32], [1.579, 5.552, -10.305], [-4.638, 7.468, -10.284], [-7.711, 5.588, -10.274], [-1.574, 7.418, -10.285], [-1.561, 4.962, -8.567], [-1.55, 3.064, -8.589], [1.519, 5.0, -8.525], [1.554, 3.088, -8.529], [-4.651, 8.066, -8.516], [-4.672, 3.096, -8.523], [-4.638, 4.982, -8.482], [-7.752, 4.989, -8.436], [-0.024, 5.572, -7.636], [-0.009, 0.597, -7.62], [-3.095, 2.496, -7.645], [-6.195, 5.587, -7.612], [-0.018, 2.503, -7.64], [-3.098, 5.569, -7.615], [-6.219, 7.485, -7.61], [-3.093, 7.459, -7.602], [-3.101, 4.979, -5.82], [-3.104, 3.082, -5.846], [-0.005, 4.989, -5.833], [-0.001, 3.087, -5.845], [-6.207, 4.987, -5.808], [-3.107, 8.065, -5.829], [-0.005, 0.017, -5.815], [-6.211, 8.065, -5.83], [-4.659, 2.501, -4.931], [-1.553, 5.576, -4.931], [-1.553, 2.501, -4.931], [1.553, 5.576, -4.931], [-4.659, 7.475, -4.931], [-4.659, 5.576, -4.931], [1.553, 2.501, -4.931], [-7.765, 5.576, -4.931], [-1.553, 4.988, -3.138], [-1.553, 3.089, -3.138], [1.553, 4.988, -3.138], [1.553, 3.089, -3.138], [-4.659, 4.988, -3.138], [-4.659, 3.089, -3.138], [-7.765, 4.988, -3.138], [-4.659, 8.062, -3.138], [-3.106, 2.501, -2.242], [0.0, 5.576, -2.242], [0.0, 2.501, -2.242], [0.0, 0.602, -2.242], [-3.106, 7.475, -2.242], [-3.106, 5.576, -2.242], [-6.212, 7.475, -2.242], [-6.212, 5.576, -2.242], [0.0, 4.988, -0.448], [0.0, 3.089, -0.448], [0.0, 0.014, -0.448], [-6.212, 8.062, -0.448], [-3.106, 4.988, -0.448], [-3.106, 3.089, -0.448], [-6.212, 4.988, -0.448], [-3.106, 8.062, -0.448], [-1.553, 2.501, 0.448], [1.553, 5.576, 0.448], [1.553, 2.501, 0.448], [-7.765, 5.576, 0.448], [-4.659, 2.501, 0.448], [-1.553, 5.576, 0.448], [-4.659, 7.475, 0.448], [-4.659, 5.576, 0.448], [1.553, 4.988, 2.242], [1.553, 3.089, 2.242], [-7.765, 4.988, 2.242], [-4.659, 8.062, 2.242], [-1.553, 4.988, 2.242], [-1.553, 3.089, 2.242], [-4.659, 4.988, 2.242], [-4.659, 3.089, 2.242], [0.0, 2.501, 3.138], [0.0, 0.602, 3.138], [-6.212, 7.475, 3.138], [-6.212, 5.576, 3.138], [-3.106, 2.501, 3.138], [0.0, 5.576, 3.138], [-3.106, 7.475, 3.138], [-3.106, 5.576, 3.138], [0.0, 0.014, 4.931], [-6.212, 8.062, 4.931], [-6.212, 4.988, 4.931], [-3.106, 8.062, 4.931], [0.0, 4.988, 4.931], [0.0, 3.089, 4.931], [-3.106, 4.988, 4.931], [-3.106, 3.089, 4.931], [1.558, 2.504, 5.833], [-7.768, 5.577, 5.844], [-4.663, 7.478, 5.822], [-4.658, 5.578, 5.828], [-1.548, 2.492, 5.813], [1.553, 5.57, 5.848], [-4.664, 2.503, 5.81], [-1.551, 5.579, 5.828], [-1.545, 4.977, 7.598], [-4.672, 5.0, 7.607], [-7.774, 4.988, 7.637], [-4.665, 8.061, 7.619], [1.575, 4.985, 7.646], [-1.544, 3.081, 7.615], [-4.673, 3.098, 7.617], [1.565, 3.092, 7.64], [-3.119, 2.492, 8.433], [-3.094, 5.574, 8.504], [-6.21, 5.57, 8.524], [-3.126, 7.48, 8.496], [-0.009, 5.583, 8.532], [0.03, 2.489, 8.523], [0.002, 0.599, 8.586], [-6.207, 7.485, 8.57], [-3.109, 4.988, 10.261], [-0.048, 4.942, 10.301], [-6.23, 5.004, 10.309], [-0.105, 3.113, 10.294], [-3.132, 3.078, 10.296], [-6.097, 8.067, 10.322], [-3.1, 8.031, 10.34], [-6.106, 9.932, 10.434], [-1.575, 2.318, 10.864], [-1.572, 7.399, 11.077], [-4.658, 7.387, 11.232], [-4.628, 5.47, 11.237], [1.492, 5.519, 11.289], [-1.571, 5.561, 11.33], [-7.689, 5.436, 11.362], [1.607, 2.696, 11.823], [-6.554, 4.813, 13.148], [-3.227, 5.049, 13.097], [0.156, 5.768, 13.217], [-4.991, 7.406, 14.144], [2.738, 4.406, 16.095], [-2.344, 7.179, 16.064], [-1.494, 3.333, 16.189], [-5.79, 5.842, 16.639], [-4.268, 8.304, 19.271], [-3.543, 4.549, 19.414], [0.071, 5.843, 18.944], [0.841, 2.078, 18.978]]}, "structure_relaxed_in_r2scan": {"lattice_angstrom": [[3.106, 4.974, 0.0], [-9.318, 4.974, 0.0], [4.624, -2.573, 37.898]], "species": ["Ca", "Ca", "Ca", "Ca", "Al", "Ca", "Ca", "Ca", "Ca", "N", "N", "N", "N", "Al", "Al", "Al", "Al", "N", "N", "Al", "N", "Al", "N", "Al", "Al", "N", "Al", "N", "N", "N", "Al", "Al", "N", "N", "Al", "N", "Al", "N", "Al", "Al", "Al", "N", "Al", "N", "Al", "N", "Al", "N", "Al", "N", "Al", "N", "Al", "N", "Al", "N", "Al", "N", "Al", "N", "Al", "N", "Al", "N", "Al", "N", "Al", "N", "Al", "N", "Al", "N", "Al", "N", "Al", "N", "Al", "N", "Al", "N", "Al", "N", "Al", "N", "Al", "N", "Al", "N", "Al", "N", "Al", "N", "Al", "N", "Al", "N", "Al", "N", "Al", "N", "Al", "N", "Al", "N", "Al", "N", "Al", "N", "Al", "N", "Al", "N", "Al", "N", "Al", "N", "Al", "N", "Al", "N", "Al", "Al", "Al", "N", "Al", "N", "N", "N", "Al", "N", "N", "Al", "N", "Al", "N", "Al", "Al", "Al", "Al", "N", "N", "N", "N", "Al", "Al", "Al", "Al", "N", "N", "N", "N", "Ca", "Ca", "Ca", "Ca", "Al", "Ca", "Ca", "Ca", "Ca", "Ca", "Ca", "Ca", "Ca"], "cartesian_positions_angstrom": [[-2.228, 7.111, -16.638], [2.737, 4.557, -16.051], [-5.773, 5.727, -15.868], [-1.397, 3.519, -16.212], [-2.938, 5.458, -14.168], [1.178, 2.23, -13.226], [-4.675, 7.921, -13.113], [-4.433, 3.035, -13.16], [-0.047, 5.113, -11.789], [0.054, 2.836, -11.398], [-3.112, 8.092, -11.276], [-6.178, 8.074, -11.259], [-3.164, 3.016, -11.229], [-3.131, 4.9, -11.159], [-6.206, 4.965, -11.13], [-6.187, 9.941, -11.031], [-1.512, 2.474, -10.424], [-4.671, 5.594, -10.323], [-1.694, 5.597, -10.294], [1.545, 2.549, -10.327], [1.611, 5.571, -10.291], [-4.641, 7.484, -10.287], [-7.708, 5.593, -10.283], [-1.592, 7.442, -10.278], [-1.556, 4.967, -8.555], [-1.546, 3.075, -8.568], [1.535, 4.995, -8.537], [1.554, 3.088, -8.521], [-4.651, 8.066, -8.505], [-4.669, 3.101, -8.505], [-4.651, 4.987, -8.497], [-7.753, 4.993, -8.475], [-0.012, 5.575, -7.634], [-0.001, 0.595, -7.616], [-3.092, 2.499, -7.648], [-6.201, 5.585, -7.612], [-0.011, 2.499, -7.643], [-3.104, 5.57, -7.612], [-6.219, 7.484, -7.617], [-3.097, 7.462, -7.606], [-3.103, 4.98, -5.826], [-3.104, 3.083, -5.837], [-0.003, 4.989, -5.84], [-0.001, 3.087, -5.837], [-6.209, 4.99, -5.819], [-3.107, 8.066, -5.822], [-0.003, 0.017, -5.825], [-6.211, 8.065, -5.824], [-4.659, 2.501, -4.931], [-1.553, 5.576, -4.931], [-1.553, 2.501, -4.931], [1.553, 5.576, -4.931], [-4.659, 7.475, -4.931], [-4.659, 5.576, -4.931], [1.553, 2.501, -4.931], [-7.765, 5.576, -4.931], [-1.553, 4.988, -3.138], [-1.553, 3.089, -3.138], [1.553, 4.988, -3.138], [1.553, 3.089, -3.138], [-4.659, 4.988, -3.138], [-4.659, 3.089, -3.138], [-7.765, 4.988, -3.138], [-4.659, 8.062, -3.138], [-3.106, 2.501, -2.242], [0.0, 5.576, -2.242], [0.0, 2.501, -2.242], [0.0, 0.602, -2.242], [-3.106, 7.475, -2.242], [-3.106, 5.576, -2.242], [-6.212, 7.475, -2.242], [-6.212, 5.576, -2.242], [0.0, 4.988, -0.448], [0.0, 3.089, -0.448], [0.0, 0.014, -0.448], [-6.212, 8.062, -0.448], [-3.106, 4.988, -0.448], [-3.106, 3.089, -0.448], [-6.212, 4.988, -0.448], [-3.106, 8.062, -0.448], [-1.553, 2.501, 0.448], [1.553, 5.576, 0.448], [1.553, 2.501, 0.448], [-7.765, 5.576, 0.448], [-4.659, 2.501, 0.448], [-1.553, 5.576, 0.448], [-4.659, 7.475, 0.448], [-4.659, 5.576, 0.448], [1.553, 4.988, 2.242], [1.553, 3.089, 2.242], [-7.765, 4.988, 2.242], [-4.659, 8.062, 2.242], [-1.553, 4.988, 2.242], [-1.553, 3.089, 2.242], [-4.659, 4.988, 2.242], [-4.659, 3.089, 2.242], [0.0, 2.501, 3.138], [0.0, 0.602, 3.138], [-6.212, 7.475, 3.138], [-6.212, 5.576, 3.138], [-3.106, 2.501, 3.138], [0.0, 5.576, 3.138], [-3.106, 7.475, 3.138], [-3.106, 5.576, 3.138], [0.0, 0.014, 4.931], [-6.212, 8.062, 4.931], [-6.212, 4.988, 4.931], [-3.106, 8.062, 4.931], [0.0, 4.988, 4.931], [0.0, 3.089, 4.931], [-3.106, 4.988, 4.931], [-3.106, 3.089, 4.931], [1.554, 2.503, 5.842], [-7.767, 5.575, 5.836], [-4.662, 7.48, 5.831], [-4.658, 5.579, 5.821], [-1.55, 2.493, 5.823], [1.554, 5.57, 5.837], [-4.662, 2.504, 5.821], [-1.552, 5.58, 5.821], [-1.547, 4.978, 7.604], [-4.671, 5.0, 7.612], [-7.778, 4.988, 7.643], [-4.662, 8.059, 7.621], [1.568, 4.987, 7.649], [-1.552, 3.084, 7.611], [-4.668, 3.099, 7.616], [1.553, 3.092, 7.638], [-3.116, 2.498, 8.47], [-3.098, 5.581, 8.494], [-6.212, 5.575, 8.512], [-3.114, 7.483, 8.509], [-0.01, 5.586, 8.513], [0.013, 2.488, 8.538], [-0.0, 0.599, 8.567], [-6.217, 7.486, 8.565], [-3.099, 4.998, 10.263], [-0.055, 4.964, 10.295], [-6.228, 5.014, 10.305], [-0.124, 3.125, 10.285], [-3.137, 3.095, 10.298], [-6.112, 8.083, 10.309], [-3.083, 8.047, 10.335], [-6.136, 9.952, 10.429], [-1.584, 2.383, 10.996], [-1.561, 7.434, 11.162], [-4.655, 7.416, 11.18], [-4.632, 5.511, 11.235], [1.489, 5.529, 11.269], [-1.569, 5.573, 11.297], [-7.7, 5.433, 11.34], [1.552, 2.699, 11.805], [-6.56, 4.842, 13.141], [-3.209, 5.101, 13.081], [0.178, 5.694, 13.204], [-5.011, 7.475, 14.264], [2.684, 4.397, 16.241], [-2.185, 7.162, 15.932], [-1.354, 3.279, 15.929], [-5.797, 5.756, 16.644], [-4.161, 8.249, 19.036], [-3.38, 4.492, 19.257], [0.091, 5.872, 18.615], [0.731, 2.092, 18.827]]}}], "notes_on_the_results": {"notes": ["in its cell the two crystals have mixed, so the interface isn't abrupt: the barrier there is that of the mixed layer found, and not of the contact's own crystal and face, and the interface energy includes the heat of that reaction, as far as this thin cell and short search let it go"]}, "run_times": ["structure search with the learned potential PET-MAD (164 atoms): 966 s on 16 vCPUs (AMD EPYC).", "r²SCAN relaxation in our DFT code (164 atoms): 251 s on 16 vCPUs (AMD EPYC).", "r²SCAN single point in our DFT code (164 atoms): 303 s on 16 vCPUs (AMD EPYC)."]}